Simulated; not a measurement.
{"formula": "Zr6AuIn", "space_group": "P4/mmm", "property": "electric field gradients and quadrupole couplings", "method": {"name": "r²SCAN", "program": "dft", "known_error": "These runs use's own PAW data, which differ from the ground state's."}, "notes": ["The gradients are for atoms at rest. Vzz is the tensor's principal value of largest size. A coupling is the size of eQVzz/h, for the isotope's tabulated quadrupole moment Q (Stone, IAEA, INDC(NDS)-0833, 2021). A site's number counts its element's sites in the structure's order.", "Spin–orbit coupling is left out, which can move the gradients at and beside Au and In. In our tests it moved some heavy elements' by next to nothing, and Bi's in Bi₂Se₃ by over half."], "caution": "Some of these results are doubtful; see the notes after them.", "values": {"sites": {"Zr1": {"Vzz_1e21_V_per_m2": 4.07, "asymmetry": 0.0, "isotope": "91Zr", "quadrupole_coupling_size_MHz": 17.3, "highest_NQR_line_MHz": 5.2}, "Zr2": {"Vzz_1e21_V_per_m2": -1.63, "asymmetry": 0.0, "isotope": "91Zr", "quadrupole_coupling_size_MHz": 6.96, "highest_NQR_line_MHz": 2.09}, "Zr3": {"Vzz_1e21_V_per_m2": 1.81, "asymmetry": 0.01, "isotope": "91Zr", "quadrupole_coupling_size_MHz": 7.69, "highest_NQR_line_MHz": 2.31}, "Au": {"Vzz_1e21_V_per_m2": -1.11, "asymmetry": 0.0, "Vzz_axis": "along c", "isotope": "197Au", "quadrupole_coupling_size_MHz": 14.7, "highest_NQR_line_MHz": 7.36}, "In": {"Vzz_1e21_V_per_m2": -0.74, "asymmetry": 0.0, "isotope": "115In", "quadrupole_coupling_size_MHz": 13.8, "highest_NQR_line_MHz": 2.3}}}, "structure": {"cell": {"a": 4.415, "c": 8.852}, "sites": [["Zr", "1a", 0, 0, 0], ["Zr", "1b", 0, 0, 0.5], ["Zr", "4i", 0, 0.5, 0.2452], ["Au", "1c", 0.5, 0.5, 0], ["In", "1d", 0.5, 0.5, 0.5]], "relaxed_in": "r²SCAN", "starting_structure": "a calculated one from the Alexandria database"}, "ground_state": {"method": "r²SCAN", "program": "dft", "energy_above_hull_meV_per_atom": 55, "magnetic_order": "none"}, "notes_on_the_results": {"notes": ["By Löwdin's projections in the DFT code, Au's d orbitals hold 9.50 electrons, and dxy + dx²−y² − (dxz + dyz)/2 − dz² is −0.01, with z along the axis of Vzz. These counts move charge from anions to cations, so they compare only between sites with like neighbours, and to about 0.03 electron. A positive imbalance makes Vzz more positive, but uneven p orbitals, which aren't counted, often outweigh it.", "The gradient at Au is less sure than the known error says. Those of linear gold(I) were 11 to 38% too small, and those of square-planar gold(III) up to 1.9 mm/s off, most of all where the measured one is near zero.", "At Zr1, Zr2, Zr3 and In, a coarser mesh of k-points may change the gradient by up to a quarter, or by 0.04 × 10²¹ V/m² where it is small.", "The remaining notes are on the crystal's structure and ground state.", "Another structure of this formula, one from Alexandria in space group Pm-3, lies 54 meV per atom below the crystal."]}, "run_times": {"this_property": ["r²SCAN single point with electric field gradients (8 atoms, 2,366 k-points): 91 s on 4 vCPUs (Intel Xeon).", "r²SCAN single point with electric field gradients on a coarser k-mesh as a check (8 atoms, 1,000 k-points): 39 s on 4 vCPUs (Intel Xeon).", "r²SCAN single point (8 atoms, 512 k-points): 27 s on 4 vCPUs (Intel Xeon).", "Together these used 10 vCPU-minutes."]}}